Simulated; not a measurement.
{"formula": "Sc(NH3)2Cl3", "space_group": "P-1", "property": "refractive index and optical absorption", "method": {"name": "r²SCAN+rVV10 by independent particles, moved to HSE06's gap, without excitons, local fields, phonons or spin–orbit coupling", "program": "dft", "known_error": "In our tests on three crystals of molecules or rare-gas atoms the refractive index was 6 to 9% too high, partly because their relaxed cells are denser than the measured ones."}, "notes": ["The onsets rest on HSE06's gap, which is too narrow in such crystals, and leave out excitons, which lower a real edge and so take back much of that error, or reverse it. In our two tests, that gap lay 0.3 and 0.4 eV above the measured edge of absorption.", "Coordinates of k are in the reciprocal axes of the conventional cell.", "The remaining notes are on the crystal's structure and ground state.", "In a crystal of molecules, the gap in r²SCAN+rVV10 was typically 35 to 45% narrower than by G₀W₀ in our tests."], "structure": {"cell": {"a": 6.833, "b": 9.517, "c": 10.744, "alpha": 105.27, "beta": 91.35, "gamma": 109.06}, "sites": [["Sc", "2i", 0.1638, 0.2897, 0.1904], ["Sc", "2i", 0.3186, 0.7214, 0.3027], ["N", "2i", 0.1639, 0.2984, 0.4044], ["N", "2i", 0.1908, 0.3175, 0.9874], ["N", "2i", 0.3615, 0.0989, 0.6506], ["N", "2i", 0.3839, 0.1554, 0.1665], ["H", "2i", 0.0171, 0.2836, 0.4305], ["H", "2i", 0.0645, 0.2439, 0.9228], ["H", "2i", 0.2082, 0.2139, 0.4249], ["H", "2i", 0.2042, 0.4273, 0.9865], ["H", "2i", 0.2588, 0.4018, 0.4651], ["H", "2i", 0.2468, 0.1463, 0.6651], ["H", "2i", 0.3196, 0.2985, 0.9508], ["H", "2i", 0.3115, 0.0381, 0.1409], ["H", "2i", 0.3358, 0.026, 0.7078], ["H", "2i", 0.3269, 0.03, 0.5568], ["H", "2i", 0.4792, 0.1849, 0.251], ["H", "2i", 0.4805, 0.1777, 0.0976], ["Cl", "2i", 0.0126, 0.5124, 0.7586], ["Cl", "2i", 0.1371, 0.9074, 0.3429], ["Cl", "2i", 0.1473, 0.9305, 0.8711], ["Cl", "2i", 0.3385, 0.7195, 0.5313], ["Cl", "2i", 0.3367, 0.7275, 0.0762], ["Cl", "2i", 0.4984, 0.479, 0.7441]], "relaxed_in": "r²SCAN+rVV10", "starting_structure": "a measured one from the Crystallography Open Database"}, "values": {"refractive_index_at_long_wavelengths": 1.71, "electronic_permittivity": 2.91, "refractive_index_at_589_nm": 1.73, "refractive_index_at_589_nm_by_polarisation": {"at 9° from c": 1.72, "at 11° from a": 1.73, "at 38° from b": 1.74}, "birefringence_at_long_wavelengths": 0.021, "birefringence_at_589_nm": 0.023, "abbe_number": 37, "onset_of_direct_absorption_at_1_per_μm_eV": 5.66, "onset_above_band_gap_eV": 0.16, "onset_of_direct_absorption_at_10_per_μm_eV": 5.82, "direct_absorption_at_589_nm_per_μm": 0, "efficiency_of_an_ideal_solar_cell_0.5_μm_thick_by_direct_absorption_percent": 0.0}, "ground_state": {"method": "r²SCAN+rVV10", "program": "dft", "energy_above_hull_meV_per_atom": 0, "magnetic_order": "none"}, "notes_on_the_results": {"notes": ["Every transition is moved up by 1.13 eV, which makes the least direct gap 5.52 eV, as in HSE06. That is also its band gap, to within 0.02 eV.", "The transition across r²SCAN+rVV10's least direct gap, at the zone-boundary point k = (0, 0.5, −0.5), is weak: its Kane energy 2|p|²/m is 0.02 eV, as a mean over polarisations. The first transition at that point whose mean Kane energy is 1 eV or more lies 0.54 eV higher.", "The polarisations' onsets lie close together: their spread, from where one reaches 1 per μm to where all do, is 0.06 eV.", "Up to 13 eV, the mean ε₂, smoothed by 0.1 eV, has peaks of 3.7 at 6.2 eV and 3.0 at 8.5 eV."]}, "run_times": {"this_property": ["HSE06 single point with band energies (48 atoms, 12 k-points, bands at 8 k-points): 26 s on 32 vCPUs (AMD EPYC).", "r²SCAN+rVV10 single point with independent-particle optics (48 atoms, 36 k-points, 254 bands, k·p interpolation between the k-points): 57 s on 16 vCPUs (AMD EPYC).", "r²SCAN+rVV10 single point with independent-particle optics (48 atoms, 36 k-points, 1 k-point for the optics, 101 empty bands): 28 s on 16 vCPUs (AMD EPYC).", "Together these used 37 vCPU-minutes."]}}